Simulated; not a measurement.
{"formula": "Pu6VO12", "space_group": "P-1", "property": "relaxed structure and formation energy", "method": {"name": "r²SCAN+U (U = 1 eV on Pu and 1 eV on V)", "program": "dft", "known_error": "On 18 oxides and halides of Np and Pu in our tests, each left out of the fit of its elements' energies, it missed measured formation enthalpies by 0.04 eV per atom on average, but, partly against estimated enthalpies, it put some halides 0.05 to 0.27 too low."}, "notes": ["A learned potential took the relaxation's first steps, and DFT finished it. No distortion of lower symmetry was looked for, except any that an order of spins or orbitals brings, so the crystal may be unstable against one.", "The values with spin–orbit coupling rest on a further run, with no atom moved and the spins started along c. All the others leave it out.", "The hull is built from a list of measured and predicted phases of these elements, in the same method. Most of those were relaxed by a learned potential and then loosely by DFT, which in a few left the potential's cell as it was.", "The energies of the metals with a U, and of O₂, F₂ and Cl₂, each have a shift that is fitted to measured formation enthalpies.", "The density takes Pu's mass number as 244.", "A label such as Pu1 counts that element's sites, in the structure's order.", "The formation energy is relative to Pu's fitted energy, V's fitted energy and O₂'s fitted energy.", "Our list of phases has no other structure of this formula, so none was compared.", "The moments on plutonium are the spins alone, without the orbital moment, which opposes the spin and is usually as large or larger. The real moments on plutonium, and their order, may be quite different, or they may vanish. With five 5f electrons plutonium's real moment is about 1 μB at most, and with six it is zero, so a larger spin here doesn't mean a larger real moment.", "Plutonium has no stable isotope, so this crystal is radioactive.", "The formation energy isn't corrected for spin–orbit coupling.", "r²SCAN+U can choose the wrong magnetic order, or give one to a crystal that really has none."], "caution": "Some of these results are doubtful; see the notes after them.", "structure": {"cell": {"a": 6.523, "b": 6.565, "c": 6.604, "alpha": 99.37, "beta": 98.62, "gamma": 98.51}, "sites": [["Pu", "2i", 0.1374, 0.5984, 0.2892], ["Pu", "2i", 0.2876, 0.1344, 0.6], ["Pu", "2i", 0.3989, 0.7125, 0.8659], ["V", "1a", 0, 0, 0], ["O", "2i", 0.0491, 0.6969, 0.9407], ["O", "2i", 0.063, 0.942, 0.3146], ["O", "2i", 0.1763, 0.4372, 0.5876], ["O", "2i", 0.2989, 0.0625, 0.9409], ["O", "2i", 0.4109, 0.8264, 0.5575], ["O", "2i", 0.4489, 0.601, 0.1808]], "relaxed_in": "r²SCAN+U (U = 1 eV on Pu and 1 eV on V)", "before_relaxation": {"source": "a calculated one from the Alexandria database", "space_group": "R-3", "cell": {"a": 9.973, "c": 9.342}, "sites": [["Pu", "18f", 0.0512, 0.258, 0.6599], ["V", "3a", 0, 0, 0], ["O", "18f", 0.0362, 0.2243, 0.4009], ["O", "18f", 0.0439, 0.2038, 0.8955]]}}, "values": {"formation_energy_eV_per_atom": -3.401, "energy_above_hull_meV_per_atom": 47, "band_gap_eV": 0.0, "states_at_fermi_level_per_eV_per_atom": 0.48, "unenhanced_sommerfeld_coefficient_mJ_per_K2_per_mol_of_atoms": 1.13, "density_g_per_cm3": 10.44, "volume_Å3_per_atom": 14.29, "magnetic_order": "ferromagnetic", "kind_of_order_is_decided_in_this_method": false, "net_moment_μB_per_formula_unit": 29.0, "band_gap_with_spin_orbit_eV": 0.0, "states_at_fermi_level_with_spin_orbit_per_eV_per_atom": 0.56, "dimensions_of_bonding": 3, "is_polar": false, "nearest_neighbours_Å": {"V–O": 2.04, "Pu–O": 2.22}, "neighbours": {"Pu1 and Pu3": "7 O at 2.25 to 2.50 Å", "Pu2": "7 O at 2.22 to 2.44 Å", "V": "6 O (2 at 2.04, 2 at 2.05 and 2 at 2.16 Å) [VO₆ octahedron, angles 79 to 101°]", "O1, O2 and O4": "1 V at 2.04 to 2.16 Å and 3 Pu at 2.27 to 2.50 Å", "O3, O5 and O6": "4 Pu at 2.22 to 2.47 Å"}, "shortest_distances_of_other_pairs_Å": {"Pu–V": 3.57, "Pu–Pu": 3.6}, "lowest_mixture_of_other_formulas": [{"formula": "Pu5O9", "space_group": "P-1", "share_of_atoms": 0.737, "formation_energy_eV_per_atom": -3.58, "structure_is_by_analogy": true}, {"formula": "PuVO3", "space_group": "Pnma", "share_of_atoms": 0.263, "formation_energy_eV_per_atom": -3.079, "structure_is_from": "the Materials Project"}], "energy_above_that_mixture_meV_per_atom": 47}, "notes_on_the_results": {"notes": ["The states at the Fermi level are averaged over about 0.1 eV. Its bands overlap so little that this average may be what gives it most of them, so they and the Sommerfeld coefficient are only rough.", "The crystal's relaxation began in space group R-3 with 19 atoms in the primitive cell, and didn't keep that symmetry.", "Through its 7 O, each Pu shares edges with 8 Pu and 1 V, and corners with 2 Pu and 1 V. Through its 6 O, V shares edges with 6 Pu, and corners with 6 Pu.", "The magnetic order is undecided, since the lowest states are too close to rank with confidence.", "Occupations of the f and d shells' natural orbitals, out of 1 for each spin, with U = 1 eV on Pu and 1 eV on V: Pu3, majority 0.99, 0.98 × 2, 0.97, 0.80, 0.12, 0.07 and minority 0.08, 0.04, 0.03 × 2, 0.02 × 2, 0.01; Pu1, majority 0.99 × 2, 0.98 × 2, 0.60, 0.15, 0.08 and minority 0.09, 0.05, 0.04, 0.03 × 2, 0.02 × 2; Pu2, majority 0.99 × 3, 0.98, 0.24, 0.19, 0.13 and minority 0.12, 0.07, 0.05, 0.04 × 2, 0.03, 0.02; V, majority 0.98, 0.97, 0.29, 0.20, 0.15 and minority 0.22, 0.18, 0.09, 0.06 × 2. These 5f orbitals are found without spin–orbit coupling, which would mix them, so the real states are combinations of them.", "The electrons with a U may settle in several states, and this is the lowest that a search found in this cell. The orbitals with a U have less symmetry than the starting structure, and the atoms were free to follow. An order of f orbitals can distort a crystal far more here than it really does.", "Any gap is under 0.05 eV, as the valence and conduction bands touch or nearly do.", "The crystal comes out as a metal with its U, which suits insulators: a U favours moments, and an order of charges or orbitals that would open a gap can be missed."]}, "run_times": {"relaxation_and_ground_state": ["The learned potential PET-OMat, first guess at the structure, which DFT may not use (19 atoms): 8 s on 4 vCPUs (Intel Xeon).", "r²SCAN+U single point, 6 runs (19 atoms, spin-polarised): from 1.7 min (3×3×3 k-mesh, light settings) to 15 min (54 k-points) on 4 vCPUs, summing to 31 min.", "r²SCAN+U single point, 53 runs (spin-polarised): from 64 s (19 atoms, 75 k-points, light settings) to 13 min (76 atoms, 24 k-points, light settings) on 16 vCPUs, summing to 2.8 h.", "r²SCAN+U single point, 2 runs (spin-polarised): 12 min (38 atoms, 192 k-points) and 30 min (76 atoms, 96 k-points) on 32 vCPUs (Intel Xeon).", "r²SCAN+U search for the lowest filling of the orbitals, 3 runs (19 atoms, spin-polarised, light settings): from 2.4 min (18 k-points) to 22 min (3×3×3 k-mesh) on 4 vCPUs (Intel Xeon), summing to 36 min.", "r²SCAN+U relaxation, 7 runs (spin-polarised): from 11 min (38 atoms, 40 k-points, 10 steps) to 54 min (19 atoms, 168 k-points, 16 steps) on 16 vCPUs, summing to 4.0 h.", "r²SCAN+U relaxation (76 atoms, 45 k-points, spin-polarised, 7 steps): 60 min on 32 vCPUs (Intel Xeon).", "r²SCAN+U single point with band energies, 4 runs (19 atoms, 384 k-points, spin-polarised): from 4.2 min (bands at 229 k-points) to 11 min (bands at 45 k-points) on 16 vCPUs, summing to 33 min.", "r²SCAN+U single point with density of states (19 atoms, 75 k-points, 600-point k-mesh for the density of states, spin-polarised): 3.8 min on 16 vCPUs (Intel Xeon).", "r²SCAN+U+SOC single point with density of states (19 atoms, 75 k-points, 600-point k-mesh for the density of states): 32 min on 16 vCPUs (Intel Xeon).", "Together these used 186 vCPU-hours."]}}